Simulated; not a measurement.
{"formula": "Sn(PF6)F", "space_group": "P1", "property": "point defect", "of": {"defect": "Cl on F's site", "site": ["F", "1a", 0.5396, 0.9243, 0.868]}, "method": {"name": "DD-RSH-CAM supercell at one k-point, with the atoms held where r²SCAN+rVV10 left them after a search in PBEsol, and corrected for its size", "program": "VASP 6.6.1, with our DFT code for the band gap and the permittivities, and pydefect 0.10.1 for the correction"}, "notes": ["VASP then ran DD-RSH-CAM on four of the defect's structures and on the perfect cell, with the atoms held. Those are the states that were stable in r²SCAN or might become so, and the hybrid hasn't tested any other charge. The valence-band top is the perfect cell's highest level, moved by r²SCAN's step from its k-point to the true top, and the gap of 8.4 eV is DD-RSH-CAM's by our DFT code. These values leave out spin–orbit coupling, which narrows the ground state's gap by 0.05 eV. DD-RSH-CAM's share of exact exchange falls from 100% at short range to 40% at long range, which is the inverse of the crystal's electronic permittivity, and is half way between at 0.3 Å.", "An electron that might trap itself beside it wasn't sought. Only the nearest neighbours are listed, so longer bonds may be left out.", "The remaining notes are on the crystal's structure and ground state.", "The gap of a halide in r²SCAN+rVV10 is typically 25 to 35% too narrow, by our tests."], "caution": "Some of these results are doubtful; see the notes after them.", "structure": {"cell": {"a": 4.697, "b": 6.998, "c": 7.218, "alpha": 105.32, "beta": 103.42, "gamma": 90.5}, "sites": [["Sn", "1a", 0, 0, 0], ["Sn", "1a", 0.3491, 0.6933, 0.597], ["P", "1a", 0.5954, 0.5394, 0.0864], ["P", "1a", 0.887, 0.158, 0.5167], ["F", "1a", 0.0279, 0.9495, 0.4279], ["F", "1a", 0.0847, 0.1621, 0.7375], ["F", "1a", 0.1533, 0.2774, 0.4795], ["F", "1a", 0.3365, 0.4197, 0.1269], ["F", "1a", 0.3923, 0.5331, 0.8649], ["F", "1a", 0.4656, 0.7466, 0.1751], ["F", "1a", 0.5396, 0.9243, 0.868], ["F", "1a", 0.627, 0.0338, 0.5547], ["F", "1a", 0.6955, 0.1438, 0.2962], ["F", "1a", 0.7233, 0.3342, 0.9894], ["F", "1a", 0.7583, 0.3624, 0.6064], ["F", "1a", 0.8007, 0.5497, 0.301], ["F", "1a", 0.8573, 0.6612, 0.0399], ["F", "1a", 0.986, 0.7701, 0.7274]], "relaxed_in": "r²SCAN+rVV10", "starting_structure": "a guess, made by putting other elements into another crystal's structure, and relaxing or resizing it with learned potentials"}, "values": {"host_band_gap_eV": 8.4, "stable_charges": [2, 0], "transition_levels": [{"charges": "+2/0", "above_valence_band_eV": 2.67, "below_conduction_band_eV": 5.73}]}, "ground_state": {"method": "r²SCAN+rVV10", "program": "our DFT code", "energy_above_hull_meV_per_atom": 0, "magnetic_order": "none"}, "notes_on_the_results": {"notes": ["Charges from +2 to −2 were calculated, in a supercell of 90 atoms whose images lie 10.4 Å apart. There, at one mean-value k-point, away from Γ, VASP relaxed 18 defect structures with PBEsol, and then, with r²SCAN+rVV10, the best at each charge that the defect held. A relaxation stops, often at its first step in the second functional, once it is predicted to gain under 4 meV more in the first or 8 meV in the second, and that gain is counted. One that runs out of steps may have up to 50 meV left. The size correction (after Kumagai and Oba) uses a static permittivity of 10.9 to 17.9 by axis. Of three sites it is on the one that is lowest at a charge of 0, by 0.35 and 0.45 eV in PBEsol. Its other charges were started only there, and on another site its levels may differ. Of the 14 sites that F has, only three were calculated.", "As the Fermi level rises through the gap, the defect's charge goes from +2 to 0. (+2/0) lies 2.67 eV above the valence-band top and 5.73 eV below the conduction-band bottom. It takes more than one electron at once (negative U), and there the charge +1 lies 0.48 eV higher. No negative state was found to be stable in the gap.", "Counting from the valence-band top, the study from r²SCAN+rVV10's energies, in HSE06's gap of 6.2 eV, has (+2/+1) unsettled at 1.03 eV; (+1/0) at 1.91 eV. That puts (+1/0) 4.34 eV below HSE06's conduction-band bottom. That study's energy at a charge of +1 isn't plain r²SCAN's, whose self-interaction tends to spread a carrier. The trapped hole's energy is taken from its orbital, as calculated in the same structure without that carrier.", "At a charge of 0, it has 3 Sn at 2.55 to 2.88 Å and 9 F at 2.81 to 3.05 Å, where F had 3 Sn at 2.15 to 2.91 Å and 9 F at 2.65 to 2.98 Å, and lies 0.3 Å off the site. At a charge of +2, it has 1 Sn at 2.26 Å and 1 F at 2.61 Å, where F had 2 Sn at 2.15 to 2.18 Å (of which 2 Sn are now 3.16 to 3.73 Å away), and lies 1.3 Å off the site, and 2 Sn atoms have moved 0.6 to 0.8 Å away from the defect's site.", "At a charge of +2, DD-RSH-CAM leaves a force of 1.1 eV/Å, net of any in the perfect cell, on an atom, so that state might gain up to some tenths of an eV by relaxing. With self-interaction taken out, the study in r²SCAN traps a hole 1.91 eV from the valence-band top, at a charge of +1. Methods can differ by half an eV or more on such a carrier, even on one structure.", "At a charge of +2 at least one starting structure didn't settle, or rearranged the whole cell, and is left out.", "In the study in r²SCAN, the last hole at a charge of +2 is bound hardly more deeply, if at all, than one that traps itself in the perfect crystal, which gains 1.52 eV with its self-interaction avoided. So it may belong or pass to the host, and that charge may not be stable. In our tests on seven alkali halides, DD-RSH-CAM's gap was within 0.45 eV of the measured one in five, and 0.8 and 1.3 eV too wide in the two fluorides. So this gap may be too wide, and levels may lie nearer one edge or both than is given."], "on_the_method": {"known_error": "This sort of defect wasn't checked systematically, but donors' levels deeper than 0.1 eV were 0.4 eV from measured ones on average, and anion vacancies' 0.2 eV."}}, "run_times": {"this_property": ["Our DFT code, r²SCAN DFPT permittivity and Born charges with their ground state (18 atoms, 45 k-points, further k-points of its own for the field's response): 22 s on 16 vCPUs (AMD EPYC).", "Our DFT code, RPA@r²SCAN dielectric matrix at one q-point with its ground state (18 atoms, 2 k-points, 926 empty bands, 150 eV screening cutoff): 21 s on 16 vCPUs (Intel Xeon).", "Our DFT code, DD-RSH-CAM single point (18 atoms, 36 k-points): 1.9 min on 16 vCPUs (Intel Xeon).", "Our DFT code, DD-RSH-CAM's screened stand-in single point with band energies (18 atoms, 36 k-points, bands at 2 k-points): 68 s on 16 vCPUs (AMD EPYC).", "Our DFT code, r²SCAN single point (18 atoms, 45 k-points): 16 s on 4 vCPUs (AMD EPYC).", "Our DFT code, r²SCAN single point (18 atoms, 200 k-points): 14 s on 16 vCPUs (AMD EPYC).", "Our DFT code, r²SCAN single point with band energies, 3 runs (18 atoms, 45 k-points): from 6 s (bands at 30 k-points) to 20 s (bands at 170 k-points) on 16 vCPUs, summing to 37 s.", "Our DFT code, HSE06 single point with band energies (18 atoms, 36 k-points, bands at 2 k-points): 2.1 min on 16 vCPUs (Intel Xeon).", "Our DFT code, r²SCAN single point with band energies (18 atoms, 96 k-points, bands at 4 k-points): 6 s on 16 vCPUs (AMD EPYC).", "Our DFT code, r²SCAN DFPT Γ-point phonons, permittivity and Born charges with their ground state (18 atoms, 45 k-points, further k-points of its own for the field's response): 96 s on 16 vCPUs (Intel Xeon).", "pydefect, finite-size charge corrections, 24 runs: 2 to 4 s each on 4 vCPUs, summing to 62 s.", "Its runs, timed or not, include those on the perfect crystal, and the semilocal search for the defect's structures."]}}